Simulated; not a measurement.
{"material": "amorphous Ta₆₄Al₁₉Hf₁₇ oxide", "family": "amorphous high-κ oxides", "design": {"base": "Ta", "second": "Al", "second_percent": 19, "third": "Hf", "third_percent": 17, "fourth": null, "fourth_percent": 0, "nitrogen": 0}, "nominal_atomic_percent": {"Al": 5.89, "Hf": 5.27, "O": 68.99, "Ta": 19.84}, "method": "One cell of this glass, which learned potentials quenched from the melt and DFT then relaxed. One cell's values scatter about the glass's. Springs kept the hot anions from pairing. So fast a quench leaves more disorder than a real glass has, and the composition may really crystallise or unmix. VASP then calculated the cells in r²SCAN+rVV10 at one k-point, without spin. A cell counts as relaxed if no force is over 0.15 eV/Å. A learned potential proposes how the ions follow a strain or a field, and directions in which it slides are pinned. That can leave one cell's modulus a fifth too high. The moduli are Voigt's averages, an upper bound. Neighbours are counted within 1.32 times the cation's usual distance to its three nearest anions, and their means are over the cations. The mean bond length averages each kind of bond's median. The formation energy is from the elements' crystals and molecules, whose runs had their own cutoff and k-meshes, with no correction. The electrons' responses are plain r²SCAN's. The spectrum is of independent electrons on a finer mesh, with the empty bands raised by HSE06's shift. Tauc's line is fitted where α is 30,000 to 200,000 per cm, and no gap is given where it ends well below the cells' lowest transitions. The index is at 633 nm, from ε∞ in a finite field, with that spectrum's dispersion.", "check_against_measurements": {"summary": "Against measurements on dense films and bulk glasses of oxides and oxynitrides, this method's mean error, and its root-mean-square error in a change, were: density 1% low and 5% (45 cases); Young's modulus 18% low and 21% (29 cases); index 1% high and 3% (34 cases); dielectric constant κ 3% low and 37% (76 cases); Tauc gap 13% low and 23% (31 cases, and 1 with no value). Over amorphous materials of all sorts, they were 1% high and 2% for 50 bond lengths, and 1% high and 13% for 53 coordination numbers. No formation energy or thermal conductivity was compared.", "properties": {"density": {"bar": "met", "least_change_taken_as_resolved": "12%"}, "Young's modulus": {"bar": "missed, with an error in a change of 21% (23% among films), against a bar of 11% and 64% for predicting no change", "least_change_taken_as_resolved": "26%"}, "refractive index": {"bar": "missed, with an error in a change of 4.1% among films, against a bar of 3.5% and 19% for predicting no change", "least_change_taken_as_resolved": "7%"}, "dielectric constant κ": {"bar": "missed, with an error in a change of 37% (45% among films), against a bar of 15% and 90% for predicting no change", "least_change_taken_as_resolved": "57%"}, "Tauc gap": {"bar": "missed, with an error in a change of 23%, against a bar of 9% and 39% for predicting no change", "least_change_taken_as_resolved": "26%"}, "mean bond length": {"bar": "missed, with an error in a change of 2.7% among films, against a bar of 2% and 22% for predicting no change", "least_change_taken_as_resolved": "4%"}, "mean coordination number": {"bar": "missed, with an error in a change of 13% (15% among films), against a bar of 10% and 69% for predicting no change", "least_change_taken_as_resolved": "17%"}}}, "atoms_in_the_cell": {"Al": 6, "Hf": 5, "O": 69, "Ta": 20}, "density_g_per_cm3": 7.143, "youngs_modulus_gpa": 117.67, "mean_coordination": 5.516, "mean_bond_length_angstrom": 1.965, "formation_energy_ev_per_atom": -3.163, "static_dielectric_constant": 14.6, "refractive_index": 2.012, "tauc_gap_ev": 4.781, "bulk_modulus_gpa": 87.867, "shear_modulus_gpa": 46.08, "electronic_dielectric_constant": 3.904, "hse06_gap_between_levels_at_gamma_ev": 4.792, "failures": [], "structure_from_the_learned_potential": {"cubic_cell_side_angstrom": 11.058, "positions_angstrom": {"Al": [[9.162, 9.572, 8.912], [10.266, 1.65, 8.062], [3.663, 7.866, 2.249], [9.5, 4.178, 8.858], [6.355, 5.056, 8.303], [8.768, 0.172, 6.329]], "Hf": [[8.609, 5.694, 6.136], [5.467, 6.316, 4.907], [5.067, 2.55, 10.747], [2.04, 2.128, 3.672], [5.223, 9.442, 4.135]], "O": [[9.938, 5.043, 10.295], [2.464, 3.625, 6.994], [4.074, 5.961, 9.607], [4.946, 0.409, 3.445], [2.239, 8.293, 1.175], [3.642, 6.754, 5.626], [7.069, 10.957, 6.555], [5.986, 8.255, 5.733], [8.426, 1.346, 4.275], [1.105, 5.711, 5.148], [9.159, 2.483, 9.284], [9.808, 0.539, 10.882], [0.3, 10.102, 1.154], [5.499, 1.969, 6.77], [6.294, 6.733, 9.043], [10.686, 8.727, 8.833], [4.266, 4.165, 0.643], [6.136, 5.259, 1.763], [8.1, 4.695, 7.94], [5.468, 1.606, 1.492], [4.766, 4.393, 7.748], [2.015, 4.78, 10.636], [7.031, 10.223, 3.708], [0.026, 1.524, 3.105], [9.731, 1.692, 6.309], [1.862, 10.156, 9.998], [3.944, 0.717, 10.881], [6.59, 6.106, 6.696], [9.354, 0.02, 8.053], [2.625, 3.586, 2.57], [7.957, 0.822, 1.576], [3.709, 0.474, 8.189], [9.796, 4.215, 5.542], [3.113, 8.781, 3.841], [6.16, 4.334, 10.006], [1.438, 8.123, 6.484], [1.462, 1.542, 0.053], [9.662, 10.159, 5.244], [8.001, 3.552, 0.86], [10.501, 7.577, 0.334], [4.576, 9.471, 1.811], [0.877, 1.195, 8.397], [7.415, 5.42, 4.362], [2.391, 0.601, 2.368], [4.031, 6.596, 0.98], [0.365, 8.183, 3.948], [8.84, 5.921, 1.747], [10.366, 6.119, 7.265], [4.833, 4.379, 4.928], [1.618, 5.597, 7.921], [0.763, 2.918, 5.09], [9.4, 3.74, 3.072], [6.695, 2.916, 3.361], [6.905, 7.2, 0.386], [10.835, 3.532, 7.906], [5.499, 9.484, 8.277], [2.659, 6.399, 2.982], [0.672, 5.137, 1.658], [3.406, 2.784, 9.473], [8.196, 8.533, 7.795], [5.243, 7.51, 3.328], [1.687, 7.499, 9.566], [8.847, 8.751, 2.403], [8.952, 7.418, 5.183], [8.516, 9.173, 10.504], [6.766, 1.612, 10.166], [10.29, 2.713, 0.837], [3.328, 1.961, 5.088], [4.386, 10.372, 5.743]], "Ta": [[9.918, 2.508, 4.444], [2.664, 5.08, 1.412], [4.224, 3.215, 6.207], [7.487, 4.458, 2.681], [5.541, 5.917, 11.024], [4.088, 0.207, 1.666], [2.971, 4.651, 8.985], [10.087, 4.603, 1.04], [0.652, 7.399, 7.987], [2.346, 0.821, 9.439], [8.676, 7.871, 0.763], [0.704, 4.429, 6.446], [8.408, 1.894, 11.01], [1.031, 8.684, 10.982], [9.692, 8.707, 4.135], [0.13, 0.894, 1.107], [2.12, 7.364, 4.708], [6.459, 8.038, 7.638], [5.266, 0.047, 7.123], [6.878, 0.972, 3.066]]}}, "structure_relaxed_by_dft": {"cubic_cell_side_angstrom": 11.033, "positions_angstrom": {"Al": [[9.139, 9.573, 8.853], [10.242, 1.642, 8.048], [3.662, 7.833, 2.254], [9.475, 4.182, 8.827], [6.335, 5.028, 8.28], [8.736, 0.248, 6.209]], "Hf": [[8.577, 5.708, 6.114], [5.43, 6.287, 4.907], [5.063, 2.533, 10.738], [2.024, 2.071, 3.677], [5.249, 9.404, 4.146]], "O": [[9.888, 5.058, 10.262], [2.439, 3.602, 6.974], [4.042, 5.972, 9.584], [4.948, 0.379, 3.437], [2.205, 8.241, 1.208], [3.636, 6.765, 5.656], [7.06, 10.914, 6.514], [5.996, 8.222, 5.721], [8.359, 1.343, 4.402], [1.095, 5.725, 5.139], [9.127, 2.491, 9.245], [9.797, 0.552, 10.805], [0.256, 10.068, 1.145], [5.507, 1.973, 6.77], [6.285, 6.692, 9.039], [10.683, 8.756, 8.822], [4.235, 4.124, 0.652], [6.105, 5.245, 1.746], [8.074, 4.677, 7.908], [5.509, 1.554, 1.488], [4.734, 4.388, 7.734], [2.003, 4.748, 10.619], [7.058, 10.183, 3.701], [11.026, 1.497, 3.109], [9.781, 1.719, 6.293], [1.898, 10.12, 10.012], [3.949, 0.728, 10.869], [6.553, 6.08, 6.687], [9.301, 0.041, 7.98], [2.585, 3.547, 2.586], [8.041, 0.861, 1.623], [3.699, 0.483, 8.164], [9.764, 4.229, 5.518], [3.134, 8.774, 3.829], [6.125, 4.305, 9.976], [1.436, 8.135, 6.473], [1.474, 1.529, 0.085], [9.683, 10.171, 5.207], [7.976, 3.551, 0.847], [10.458, 7.533, 0.312], [4.583, 9.404, 1.76], [0.864, 1.184, 8.415], [7.392, 5.422, 4.355], [2.395, 0.559, 2.374], [3.996, 6.562, 0.976], [0.393, 8.193, 3.921], [8.791, 5.917, 1.746], [10.33, 6.114, 7.267], [4.809, 4.354, 4.904], [1.627, 5.605, 7.875], [0.757, 2.936, 5.052], [9.372, 3.726, 3.038], [6.691, 2.906, 3.361], [6.867, 7.198, 0.391], [10.823, 3.542, 7.898], [5.511, 9.468, 8.29], [2.673, 6.368, 3.016], [0.665, 5.166, 1.667], [3.393, 2.768, 9.453], [8.196, 8.473, 7.774], [5.238, 7.482, 3.325], [1.677, 7.46, 9.56], [8.835, 8.762, 2.365], [8.958, 7.417, 5.152], [8.481, 9.172, 10.444], [6.749, 1.566, 10.129], [10.278, 2.721, 0.818], [3.324, 1.926, 5.083], [4.391, 10.331, 5.745]], "Ta": [[9.898, 2.523, 4.443], [2.64, 5.057, 1.433], [4.206, 3.193, 6.197], [7.465, 4.465, 2.673], [5.511, 5.907, 10.984], [4.091, 0.162, 1.666], [2.955, 4.64, 8.962], [10.056, 4.616, 1.033], [0.646, 7.394, 7.969], [2.352, 0.825, 9.438], [8.639, 7.871, 0.736], [0.696, 4.433, 6.426], [8.388, 1.892, 10.972], [1.023, 8.653, 10.964], [9.685, 8.721, 4.097], [0.106, 0.892, 1.107], [2.116, 7.38, 4.711], [6.445, 8.01, 7.63], [5.275, 0.042, 7.125], [6.878, 0.972, 3.065]]}}, "run_times": ["melt and quench on the learned potential PET-MAD-S 1.6 (with VASP's single points, to correct its pressure), 6 runs (100 to 103 atoms): 7,349 to 7,965 s each on 4 vCPUs (AMD EPYC).", "r²SCAN+rVV10 relaxation in VASP, 6 runs (100 to 103 atoms): 754 to 2,781 s each on 16 vCPUs (AMD EPYC).", "r²SCAN response to a field in VASP, 4 runs (100 to 103 atoms): 1,223 to 2,346 s each on 16 vCPUs (AMD EPYC, Intel Xeon).", "r²SCAN+rVV10 force constants in VASP, 4 runs (100 to 103 atoms): 585 to 1,251 s each on 16 vCPUs (AMD EPYC, Intel Xeon).", "r²SCAN+rVV10 elastic constants in VASP, 6 runs (100 to 103 atoms): 920 to 1,562 s each on 16 vCPUs (AMD EPYC, Intel Xeon).", "HSE06 levels in VASP, 4 runs (100 to 103 atoms): 149 to 267 s each on 16 vCPUs (AMD EPYC, Intel Xeon).", "r²SCAN optical spectrum in VASP, 4 runs (100 to 103 atoms): 781 to 1,202 s each on 16 vCPUs (AMD EPYC)."]}